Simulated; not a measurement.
{"formula": "YOF", "space_group": "P2_1/c", "property": "Seebeck coefficient against doping and temperature", "of": {"carriers": "holes"}, "method": {"name": "Boltzmann equation at a constant relaxation time, on HSE06's bands with spin–orbit coupling, as our own script fitted them to its levels and r²SCAN's", "program": "The DFT code and BoltzTraP2 26.3.1"}, "notes": ["BoltzTraP2 interpolated the bands from 372 k-points that symmetry leaves distinct, and misses further points near the edges by about 2 meV.", "Each mass is that of one parabolic band with as many holes and the same conductivity or Seebeck coefficient.", "While one sign of carrier conducts, the coefficient depends on how the relaxation time changes with energy, and not on its length. The second set of values has scattering in proportion to the density of states, which in doped crystals missed measurements by more, nearly always falling short, and sometimes had the wrong sign.", "Doping only moves the Fermi level in the static crystal's bands, which is crude at 10²¹ per cm³. Phonon drag and polarons are left out, and whether the crystal can be so doped or so heated isn't calculated.", "The remaining notes are on the crystal's structure and ground state.", "The gap in r²SCAN is typically 20 to 30% too narrow, by our tests."], "caution": "Some of these results are doubtful; see the notes after them.", "structure": {"cell": {"a": 5.607, "b": 5.502, "c": 5.596, "beta": 99.7}, "sites": [["Y", "4e", 0.1953, 0.0245, 0.2863], ["O", "4e", 0.036, 0.7478, 0.51], ["F", "4e", 0.4468, 0.1868, 0.6422]], "relaxed_in": "r²SCAN", "starting_structure": "a calculated one from the Alexandria database"}, "values": {"net_doping_per_cm3": [1e+18, 1e+19, 1e+20, 1e+21], "seebeck_coefficient_microvolt_per_K": {"300 K": [771, 573, 375, 182], "600 K": [831, 633, 434, 236], "900 K": [858, 659, 461, 262]}, "seebeck_coefficient_with_scattering_by_density_of_states_microvolt_per_K": {"300 K": [732, 534, 339, 160], "600 K": [814, 615, 417, 223], "900 K": [853, 654, 456, 259]}, "seebeck_coefficient_by_axis_microvolt_per_K": {"best conducting": {"300 K": [760, 562, 364, 174], "600 K": [825, 627, 429, 232], "900 K": [854, 656, 457, 258]}, "second": {"300 K": [789, 590, 392, 192], "600 K": [838, 640, 442, 242], "900 K": [862, 664, 465, 265]}, "third": {"300 K": [723, 525, 330, 162], "600 K": [838, 639, 442, 253], "900 K": [895, 697, 499, 304]}}, "conductivity_over_relaxation_time_1e18_per_ohm_m_s": {"300 K": [0.015, 0.15, 1.5, 15], "600 K": [0.014, 0.14, 1.4, 14], "900 K": [0.012, 0.12, 1.2, 12]}, "conductivity_over_relaxation_time_by_axis_1e18_per_ohm_m_s": {"best conducting": {"300 K": [0.027, 0.27, 2.7, 25], "600 K": [0.023, 0.23, 2.3, 22], "900 K": [0.02, 0.2, 2.0, 20]}, "second": {"300 K": [0.018, 0.18, 1.8, 19], "600 K": [0.018, 0.18, 1.8, 18], "900 K": [0.017, 0.17, 1.7, 16]}, "third": {"300 K": [0.00019, 0.0019, 0.018, 0.14], "600 K": [0.00014, 0.0014, 0.014, 0.14], "900 K": [0.00015, 0.0015, 0.015, 0.14]}}, "fermi_level_below_the_valence_band_top_eV": {"300 K": [-0.17, -0.11, -0.05, 0.03], "600 K": [-0.39, -0.27, -0.15, -0.02], "900 K": [-0.62, -0.44, -0.26, -0.07]}, "conductivity_mass_in_electron_masses": {"300 K": [1.9, 1.9, 1.9, 1.9], "600 K": [2.0, 2.0, 2.0, 2.1], "900 K": [2.3, 2.3, 2.3, 2.3]}, "seebeck_mass_in_electron_masses": {"300 K": [8.6, 8.6, 8.6, 8.2], "600 K": [6.8, 6.8, 6.8, 6.5], "900 K": [5.6, 5.6, 5.6, 5.4]}, "highest_power_factor_over_relaxation_time_1e10_W_per_m_K2_s": {"300 K": 49, "600 K": 75, "900 K": 83}, "doping_at_that_power_factor_per_cm3": {"300 K": 1e+21, "600 K": 1e+21, "900 K": 1e+21}, "seebeck_coefficient_at_that_power_factor_microvolt_per_K": {"300 K": 182, "600 K": 236, "900 K": 262}, "gap_of_these_bands_eV": 6.66}, "ground_state": {"method": "r²SCAN", "program": "dft", "energy_above_hull_meV_per_atom": 6, "magnetic_order": "none"}, "notes_on_the_results": {"notes": ["The bands are r²SCAN's, corrected by a fit to HSE06's own levels at 44 k-points. Near the edges the fit misses a point that is left out of it by about 2 meV, on average.", "The bands have a gap of 6.66 eV, against a gap of 5.61 eV in r²SCAN with spin–orbit coupling.", "Within 0.3 eV of their top, the valence bands have maxima at the zone-boundary point k = (0, 0, 0.5) (one valley, shared by 2 bands), at the zone-boundary point k = (0, 0.5, 0) (one valley, shared by 2 bands, 0.03 eV lower) and at Γ (one valley, 0.21 eV lower). Here k is in the reciprocal axes of the conventional cell. Valleys with a barrier of under 15 meV between them count as one.", "The values without an axis are for grains of all orientations side by side. In so low a symmetry the axes are the conductivity's principal ones, which are found anew at each doping and temperature. It can conduct under 5% as well along the third as it does at best, so the coefficient there is of little use.", "The highest power factor is sought among the dopings of 10¹⁷ to 10²¹ per cm³ that give the coefficient the carriers' own sign, and leave the Fermi level within 0.5 eV of the gap. At 300, 600 and 900 K it is still rising at one of those limits.", "The remaining notes are on the crystal's structure and ground state.", "The crystal lies 6 meV per atom above another structure of this formula, a measured one (COD 2106385) in space group R-3m."], "on_the_method": {"known_error": "In our only tests with gaps over 1 eV in r²SCAN, on three oxides and TiCoSb, whose gaps reach 2.2 eV, it fell short of all 14 measured coefficients, typically by a third."}}, "run_times": {"this_property": ["r²SCAN+SOC single point with band energies, 7 runs (12 atoms, 60 k-points): from 7 s (bands at 10 k-points) to 21 s (bands at 100 k-points) on 16 vCPUs (AMD EPYC), summing to 1.9 min.", "Gaussian-process model of a hybrid's correction to the bands, 3 runs: 2 s each on 4 vCPUs (AMD EPYC), summing to 6 s.", "HSE06+SOC single point with band energies, 2 runs (12 atoms, 3×3×3 k-mesh, light settings): 83 s (bands at 15 k-points) and 85 s (bands at 19 k-points) on 16 vCPUs (AMD EPYC).", "BoltzTraP2, band interpolation and Boltzmann transport (12 atoms, 10 bands, 372 irreducible k-points): 8 s on 4 vCPUs (AMD EPYC).", "BoltzTraP2, band interpolation and search for valleys (12 atoms, 10 bands, 372 irreducible k-points): 5 s on 4 vCPUs (AMD EPYC).", "Together these used 76 vCPU-minutes."]}}